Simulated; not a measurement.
{"formula": "Ag2O3", "space_group": "Fdd2", "property": "band gap under pressure", "method": {"name": "r²SCAN, from cells of slightly less and more volume with the shape and atoms relaxed, at 0 K", "program": "dft", "known_error": "In our tests of r²SCAN on nine mostly stiff crystals without moments, the gap's dE/d ln V was on average 1.0 eV from the measured one and its dE/dP 7 meV per GPa, though a soft crystal's error per GPa can be many times that."}, "notes": ["The remaining notes are on the crystal's structure and ground state.", "In our tests on oxides and fluorides of Cu or Ag that is beyond divalent, the gap in r²SCAN was typically 45 to 65% narrower than HSE06's, which may itself be too wide."], "caution": "Some of these results are doubtful; see the notes after them.", "values": {"gap_slope_with_pressure_meV_per_GPa": 5.7, "gap_slope_with_log_volume_eV": -0.48, "least_direct_gap_slope_with_log_volume_eV": -0.01, "hydrostatic_bulk_modulus_GPa": 84.3}, "structure": {"cell": {"a": 10.497, "b": 12.904, "c": 3.694}, "sites": [["Ag", "16b", 0.1175, 0.2035, 0], ["O", "8a", 0, 0, 0.0864], ["O", "16b", 0.0173, 0.3323, 0.1198]], "relaxed_in": "r²SCAN", "starting_structure": "a measured one from the Crystallography Open Database"}, "ground_state": {"method": "r²SCAN", "program": "dft", "energy_above_hull_meV_per_atom": 86, "band_gap_eV": 0.71, "magnetic_order": "none"}, "notes_on_the_results": {"notes": ["With 2% less and more volume (steps of 0.02 in ln V), and the shape and atoms relaxed, the pressure changes by +1.81 and −1.56 GPa, which is a bulk modulus of 84.3 GPa. Each 1% of volume changes a by 0.08%, b by −0.01% and c by 0.93%.", "The r²SCAN gap changes by +10 meV when squeezed and by −9 meV when stretched, so dE/d ln V is −0.48 eV and dE/dP is 5.7 meV per GPa.", "The least direct gap changes by 0 meV when squeezed and by 0 meV when stretched, so its dE/d ln V is −0.01 eV and its dE/dP is 0.1 meV per GPa.", "A slope of under 1 eV in the volume is within the method's error, so even its sign is unsure."]}, "run_times": {"this_property": ["r²SCAN relaxation in a fixed cell, 6 runs (10 atoms, 375 k-points): from 18 s (3 steps) to 44 s (4 steps) on 16 vCPUs, summing to 2.9 min.", "r²SCAN single point with band energies, 3 runs (10 atoms, 192 k-points): from 17 s to 18 s (both of those: bands at 49 k-points) on 4 vCPUs (AMD EPYC), summing to 52 s.", "Together these used 50 vCPU-minutes."]}}